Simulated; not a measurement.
{"formula": "Fe7Se8", "space_group": "P3_121", "property": "band gap and magnetic moments under pressure", "method": {"name": "r²SCAN, from cells of slightly less and more volume with the shape and atoms relaxed, at 0 K", "program": "dft", "known_error": "In our tests of r²SCAN on nine mostly stiff crystals without moments, the gap's dE/d ln V was on average 1.0 eV from the measured one and its dE/dP 7 meV per GPa, though a soft crystal's error per GPa can be many times that, and those tests say nothing of a magnet's slopes."}, "notes": ["The remaining notes are on the crystal's structure and ground state.", "r²SCAN's large moments can open a gap in a chalcogenide or pnictide of Fe, Co or Ni that is really a metal, as FeSe is, though a real gap may also be over twice as wide.", "r²SCAN can choose the wrong magnetic order, or give one to a crystal that really has none."], "caution": "Some of these results are doubtful; see the notes after them.", "values": {"gap_slope_with_pressure_meV_per_GPa": null, "gap_slope_with_log_volume_eV": null, "least_direct_gap_slope_with_log_volume_eV": 2.26, "log_moment_slope_with_log_volume": 0.35, "hydrostatic_bulk_modulus_GPa": 66.7}, "structure": {"cell": {"a": 7.275, "c": 18.036}, "sites": [["Fe", "3a", -0.0631, 0, "1/3"], ["Fe", "3a", 0.5308, 0, "1/3"], ["Fe", "3b", -0.0238, 0, "5/6"], ["Fe", "6c", 0.0053, 0.4695, 0.005], ["Fe", "6c", -0.0039, 0.4607, 0.4992], ["Se", "6c", 0.1768, 0.339, 0.0957], ["Se", "6c", 0.1742, 0.3279, 0.4122], ["Se", "6c", 0.1726, 0.3312, 0.746], ["Se", "6c", 0.3388, 0.67, 0.2517]], "relaxed_in": "r²SCAN", "starting_structure": "one from the Crystallography Open Database, whose cell is measured, but whose atoms' places may be assumed or poorly refined"}, "ground_state": {"method": "r²SCAN", "program": "dft", "energy_above_hull_meV_per_atom": 105, "band_gap_eV": 0.19, "magnetic_order": "ferrimagnetic"}, "notes_on_the_results": {"notes": ["With 1% less and more volume (steps of 0.01 in ln V), and the shape and atoms relaxed, in the same magnetic order, the pressure changes by +0.68 and −0.65 GPa, which is a bulk modulus of 66.7 GPa. Each 1% of volume changes a by 0.37% and c by 0.27%.", "The r²SCAN gap changes by −30 meV when squeezed and by +22 meV when stretched. Those make no single slope, as the top of the valence bands moves to another k-point when squeezed. The squeezed side alone gives a dE/d ln V of 2.96 eV and the stretched side 2.19, and neither counts as a result.", "The least direct gap changes by −23 meV when squeezed and by +22 meV when stretched, so its dE/d ln V is 2.26 eV and its dE/dP is −33.9 meV per GPa.", "The integral of the spin density's size, which is 1.70 μB per atom, changes by −0.36% when squeezed and by +0.34% when stretched, so d ln m/d ln V is 0.35. The net moment doesn't change.", "The remaining notes are on the crystal's structure and ground state.", "The crystal's relaxation moved far from the starting structure.", "Its volume ends 6% larger than in the measured structure from which it began, which is beyond the usual error."]}, "run_times": {"this_property": ["r²SCAN relaxation in a fixed cell, 5 runs (45 atoms, 50 k-points, spin-polarised): from 3.3 min (1 step) to 8.9 min (6 steps) on 16 vCPUs (Intel Xeon), summing to 29 min.", "r²SCAN single point with band energies, 3 runs (45 atoms, 50 k-points, bands at 35 k-points, spin-polarised): 2.3 to 3.9 min each on 16 vCPUs, summing to 9.4 min.", "Together these used 10 vCPU-hours."]}}